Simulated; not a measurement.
{"step": "Ni(dmap)2* → Ni(dmap)* + dmap*", "covered_by": "dmap*, 2 in the cell, or 1.3 a nm²", "abbreviations": {"dmap": "1-dimethylamino-2-propoxide, C5H12NO"}, "face": "NiSi(111)", "about": "Part of a network of reactions for the thermal atomic layer deposition of NiSi on itself. The slab was cut from the crystal at rev-vdW-DF2's lattice (a = 5.156, b = 3.364, c = 5.600 Å), and is 8.2 Å thick, with its lowest 57% of atoms held and Ni and Si outermost. In rev-vdW-DF2 it had the lowest surface energy, by only 1 to 3%, of 39 endings of 9 low-index faces that aren't polar, each in its smallest cell, at chemical potentials midway between those of the film's equilibria with its two neighbouring solids. In rev-vdW-DF2's tests of this slab with Cl, CO and an adatom, a finer k-mesh than the energies' moved an energy of adsorption by up to 0.01 eV (0.8%), a wider cell (where the site was the same) by 0.009 eV (0.7%), and more held layers by 0.03 eV (2.3%), where the percentages are of those energies' mean size.", "method": "Plane-wave PAW DFT in our DFT code. rev-vdW-DF2 made the structures and vibrations, from starts that learned potentials proposed, and r²SCAN+rVV10, optB88-vdW and RPBE are single points on those structures. optB88-vdW is close kin to rev-vdW-DF2, so their agreement shows little. RPBE has no dispersion, so it binds large fragments too weakly, to the slab and to each other. A star marks what is adsorbed. Energies are electronic, with no zero-point energy unless they say so. PET-MAD ran with D3 dispersion. The slab is Ni56Si64, with its lowest 68 atoms held, in a cell of 1.54 nm² by 27.5 Å, with a dipole correction. Its k-mesh is 2×2 shifted for structures and 3×3 shifted for energies, which are extrapolated from a Gaussian smearing of 0.2 eV. Each energy had a search for lower electronic states. rev-vdW-DF2's also tested for a magnet, and the other methods have spin only where it found one. In a bond or a structure the slab's atoms are marked (s) and the layer's (l), and z is from the slab's highest atom under the layer alone. Atoms count as bonded within 1.22 times the sum of their covalent radii plus 0.1 Å, and hollows of different stacking aren't told apart. Wavenumbers are with the slab held still, so by the reduced mass the stretch of a bond to one of its atoms is too low, by up to about half where that atom is much the lighter. The layer is held still too, so the stretch of a heavy atom's bond to one of its light atoms can be several times too low. The layer's copies are spectators, and whatever the equation names is added to them. Every structure has that same count, which stay whole on the slab but are arranged anew, and its energy is taken against the layer alone, as its own search arranged it, which needn't be the lowest way. What is added can squeeze the spectators into the rest of a small cell, which can cost more than on a wide face at this coverage. Only a metal atom that is added, bare or in a complex, may bond to spectators, and not if one of its ligands is their like. Any other bond to one counts as another species, and so as another step. Whether such a layer would form, or last at a process's temperature, isn't tested here. Each reactant and product is at its lowest found, in a cell of its own with the whole layer. But Ni(dmap)2* was sought by landing the free molecule, so a lower form may lie behind a barrier. A path may pass through such a form, and the values still count from the given one.", "the_layer_alone_in_rev-vdW-DF2": {"copies_by_their_bonds": {"N to 1 Si; O to 1 Si": 2}}, "search": "The learned potential PET-MAD began 32 scans, tried tops in 128 further arrangements of the spectators, and refined the lowest. A further search put DFT's top on the clean face among the spectators. DFT tried only the lowest few paths, and a lower one may exist. Moves between sites, of the spectators too, are taken to be faster than the step.", "known_errors": ["Against 15 barriers of small molecules on Ru, Rh, Ir and NiAl, derived from measurements (three are those of functionals that match molecular beams, one of them RPBE), the mean absolute error was 0.41 eV (46% of the mean size) in rev-vdW-DF2, 0.50 (55%) in r²SCAN+rVV10, 0.35 (39%) in optB88-vdW and 0.16 (18%) in RPBE. On average rev-vdW-DF2 put the 7 from the gas 0.56 eV (77%) too low, the 5 splittings on the surface 0.29 eV (31%) too low and the 3 recombinations 0.28 eV (22%) too high. In rev-vdW-DF2, 29 differences between them of over 0.2 eV (0.87 on average) were 58% off, and 86% had the right sign. So rev-vdW-DF2 missed our pass mark (0.2 eV and 25%, with differences under 50% off and 85% right in sign). RPBE met it. Trends between faces are barely tested. No measured case had a halogen, a precursor or a large ligand, or was on Mo or a silicide.", "In all 26 whole reactions that were checked against tabulated enthalpies (of metal halides, carbonyls and RuO₄), all four methods put the way from the gaseous precursor to the film too far uphill, by a mean 1.6 to 1.9 eV a molecule (47% to 57% of the mean size). Their spread doesn't show this error, and how it's shared among the steps is unknown.", "That check is of clean faces. Among spectators only two values were checked, water's binding among O on Ru and CO's barrier to burning among O on Rh (with 0.44 of a layer, against the measured 0.5), and the mean absolute error was 0.18 eV (20% of the mean size) in rev-vdW-DF2, 0.33 (37%) in r²SCAN+rVV10, 0.18 (21%) in optB88-vdW and 0.27 (30%) in RPBE. These are too few for a pass.", "A lower arrangement may exist. A fragment that is no step's reactant has seldom had such a start.", "Of 161 random states and tops on covered faces, a search twice as long from another seed found one lower by over 0.1 eV for 29 (18%), by 1.12 eV at most, and only a higher one for 25. It found one for 1 of the 2 that had none.", "In 14 random cases with no spin in the narrower cells, VASP's r²SCAN+rVV10 gave the saddles' heights over their two ends within 0.008 eV of this program's on average (1.0% of their mean size), and 0.04 eV at worst."], "outcome": "The top is a saddle that was converged on DFT's forces, with a negative curvature along its mode. DFT relaxations from its two sides gave the structures before and after it. Those could stop at 0.05 eV/Å, so either may be a shelf and no true minimum. The Ni–O distance is already 2.23 Å in the minimum before this saddle, which is past what counts as a bond. ", "top_above_the_reactants_eV": {"covered": {"rev-vdW-DF2": 0.43, "r²SCAN+rVV10": 0.53, "optB88-vdW": 0.41, "RPBE": 0.52, "range": "0.12 eV, 25% of their mean size (0.12 eV without RPBE)"}, "clean": {"rev-vdW-DF2": 0.27, "r²SCAN+rVV10": 0.39, "optB88-vdW": 0.23, "RPBE": 0.17}}, "top_above_the_free_molecule_eV": {"covered": {"rev-vdW-DF2": -3.85, "r²SCAN+rVV10": -3.97, "optB88-vdW": -4.27, "RPBE": -1.65, "range": "2.62 eV, 76% of their mean size (0.42 eV without RPBE)", "signs": "agree"}, "clean": {"rev-vdW-DF2": -4.44, "r²SCAN+rVV10": -4.68, "optB88-vdW": -4.63, "RPBE": -2.55}}, "rise_of_the_top_from_the_clean_face_eV": {"rev-vdW-DF2": 0.59, "r²SCAN+rVV10": 0.71, "optB88-vdW": 0.36, "RPBE": 0.91, "range": "0.55 eV, 86% of their mean size (0.35 eV without RPBE)", "signs": "agree"}, "entrance": "PET-MAD pressed the molecule through the layer onto the slab and lifted it off in several ways, and DFT relaxed only the highest point of the lowest one or two, with the height of its centre held and springs that keep its bonds from stretching far, which can raise it. A point whose layer then moved by over 0.8 Å is passed over, so the easiest way in may be lower. It lay 6.0 Å from the slab, and at -0.09 eV against the free molecule in rev-vdW-DF2. So no clear barrier over the gas was seen, but the potential may hide one further in. The layer moved by up to 0.4 Å in that relaxation, so a point further in may lie higher.", "rates": {"about": "By transition-state theory, at kT/h over the highest in free energy of the top and the two sides, with no tunnelling, diffusion or count of equivalent paths. Where two fragments meet, a constant is per site, and is to be multiplied by both coverages. The adsorbate's atoms vibrate harmonically on a rigid slab, with imaginary modes and those under 50 cm⁻¹ raised to that, which understates the entropy of what is loosely bound. They leave out the layer's own vibrations and the entropy of its arrangements. The products apart have no energy here, so no rise to them is counted.", "°C": [200, 300, 400], "forward": {"rev-vdW-DF2_zero_point_change_to_the_top_eV": 0.01, "rev-vdW-DF2_prefactor_over_the_top_at_300_°C_per_s": "2.4e+12", "log10_rate_constant_per_s": {"rev-vdW-DF2": [7.7, 8.5, 9.1], "r²SCAN+rVV10": [6.7, 7.7, 8.4], "optB88-vdW": [8.0, 8.7, 9.3], "RPBE": [6.7, 7.7, 8.4], "range": [1.3, 1.0, 0.9], "range_without_RPBE": [1.3, 1.0, 0.9]}}, "from_the_gas": {"about": "Of an ideal gas that is trapped at every collision, and then either leaves or takes this step, on 15 sites a nm². It assumes a free way to where the path begins, which may be a ready hole in the layer, so the real chance may be orders of magnitude lower.", "collisions_per_site_and_s_at_10_Pa": [5000.0, 4500.0, 4200.0], "log10_chance_per_collision_if_the_way_in_is_free": {"rev-vdW-DF2": [0.0, 0.0, 0.0], "r²SCAN+rVV10": [0.0, 0.0, 0.0], "optB88-vdW": [0.0, 0.0, 0.0], "RPBE": [0.0, 0.0, 0.0], "range": [0.0, 0.0, 0.0], "range_without_RPBE": [0.0, 0.0, 0.0]}}}, "in_rev-vdW-DF2": {"apart": {"Ni(dmap)2*": "Ni to 2 Ni and 3 Si; O to 1 Si (×2)"}, "along_the_path": {"before": {"eV_against_the_top_on_the_structures_mesh": -0.35, "parting_Ni1–O8_Å": 2.23, "bonded": "Ni to 2 Ni and 3 Si; O to 1 Si (×2)"}, "top": {"eV_against_the_top_on_the_structures_mesh": 0.0, "parting_Ni1–O8_Å": 2.76, "bonded": "Ni to 2 Si; O to 1 Si (×2)"}, "after": {"eV_against_the_top_on_the_structures_mesh": -0.78, "parting_Ni1–O8_Å": 4.11, "bonded": "Ni to 1 Ni and 3 Si; O to 1 Si (×2)"}}, "at_the_top": {"bonds_to_the_slab_Å": {"Ni1–Si(s)": [2.15, 2.2], "O8–Si(s)": [1.7], "O27–Si(s)": [1.69]}, "own_bonds_Å": {"C2–C6": 1.51, "C6–O8": 1.44, "C6–C9": 1.53, "C9–N12": 1.46, "N12–C13": 1.45, "N12–C17": 1.45, "C21–C25": 1.52, "C25–O27": 1.43, "C25–C28": 1.54, "Ni1–N31": 2.05, "C28–N31": 1.5, "N31–C32": 1.48, "N31–C36": 1.48}, "bader_charge_e": -1.78, "bader_charges_e": {"Ni1": -0.18, "C2": 0.01, "C6": 0.49, "O8": -1.33, "C9": 0.34, "N12": -0.96, "C13": 0.33, "C17": 0.33, "C21": 0.03, "C25": 0.5, "O27": -1.33, "C28": 0.28, "N31": -0.93, "C32": 0.3, "C36": 0.29}, "work_function_eV": {"the_layer_alone": 3.06, "with_it": 3.12}, "wavenumbers_cm-1": "71i 63 69 84 86 101 109 114 122 135 151 158 161 177 195 204 218 239 261 267 269 279 288 295 301 306 334 337 349 392 415 434 443 453 459 503 523 587 632 821 833 870 870 890 897 928 945 978 1003 1025 1035 1040 1049 1078 1092 1095 1101 1109 1115 1149 1152 1165 1182 1218 1258 1258 1266 1301 1307 1334 1335 1339 1347 1349 1364 1385 1385 1405 1407 1420 1421 1426 1428 1430 1431 1434 1436 1436 1440 1446 1448 1450 1455 2780 2790 2808 2837 2855 2858 2877 2886 2932 2950 2950 2952 2964 2971 2997 3001 3012 3016 3019 3023 3035 3047 3051 3071", "to_the_nearest_spectators_Å": ["H38–H(l) 1.99", "H3–H(l) 2.06"], "structure_Å": "Ni1 0.00 0.00 1.25; C2 2.48 1.79 3.22; H3 3.01 2.58 3.77; H4 1.70 2.25 2.59; H5 2.02 1.12 3.97; C6 3.46 1.01 2.36; H7 3.91 1.69 1.62; O8 2.73 -0.02 1.66; C9 4.58 0.44 3.23; H10 5.23 1.29 3.49; H11 4.16 0.05 4.19; N12 5.39 -0.59 2.59; C13 4.89 -1.92 2.87; H14 3.83 -2.00 2.58; H15 4.97 -2.17 3.96; H16 5.46 -2.66 2.30; C17 6.80 -0.49 2.93; H18 6.98 -0.54 4.03; H19 7.20 0.46 2.54; H20 7.36 -1.31 2.45; C21 -2.07 -3.82 3.58; H22 -2.12 -4.85 3.18; H23 -1.21 -3.75 4.26; H24 -2.98 -3.64 4.16; C25 -1.98 -2.82 2.44; H26 -1.03 -2.97 1.87; O27 -3.08 -3.06 1.56; C28 -2.04 -1.37 2.93; H29 -2.53 -1.34 3.92; H30 -2.65 -0.78 2.22; N31 -0.72 -0.67 3.05; C32 0.30 -1.49 3.74; H33 -0.04 -1.78 4.75; H34 0.53 -2.38 3.15; H35 1.23 -0.91 3.82; C36 -0.96 0.56 3.85; H37 -0.06 1.17 3.89; H38 -1.77 1.13 3.38; H39 -1.27 0.29 4.88; Si(s) 0.24 1.48 -0.36; Si(s) -0.32 -1.33 -0.41; Si(s) 2.96 -0.39 0.01; Si(s) -2.84 -3.48 -0.06; H(l) -2.61 2.55 2.28; H(l) 2.58 4.59 3.56"}}, "notes_on_the_results": {"doubts": ["In rev-vdW-DF2 1 of 6 starts of Ni(dmap)2* on the clean face didn't stay as they were. The lowest of those became Ni(dmap)* + dmap*, 0.53 eV above the given state, which may be short-lived."]}, "run_times": ["a search for a fragment's layers with the learned potential PET-MAD (272 atoms): 9,160 s on 16 vCPUs (AMD EPYC).", "anneals by molecular dynamics, and relaxations with a learned potential, and not DFT (158 atoms): 177 s on one shared H100.", "relaxations with a learned potential, and not DFT (158 atoms): 1 s on one shared H100.", "rev-vdW-DF2 relaxation of a slab in our DFT code, 4 runs (158 atoms): 299 to 926 s each on 16 vCPUs (AMD EPYC).", "rev-vdW-DF2 single point on a slab in our DFT code, with a search for lower electronic states, 4 runs (158 to 197 atoms): 63 to 1,606 s each on 16 vCPUs (AMD EPYC, Intel Xeon).", "a search for a fragment's poses with the learned potential PET-MAD (159 atoms): 4,550 s on 16 vCPUs (Intel Xeon).", "a search for a step's saddles with the learned potential PET-MAD, 3 runs (159 to 197 atoms): 1,656 to 6,587 s each on 16 vCPUs (AMD EPYC).", "a search for a fragment's poses among spectators with the learned potential PET-MAD (197 atoms): 2,954 s on 16 vCPUs (Intel Xeon).", "rev-vdW-DF2 search for a saddle and its ends in our DFT code, with the learned potential PET-MAD choosing the steps, 4 runs (197 atoms): 468 to 8,384 s each on 16 vCPUs (AMD EPYC, Intel Xeon).", "r²SCAN+rVV10 single point on a slab in our DFT code, with a search for lower electronic states, 2 runs (158 to 197 atoms): 605 to 638 s each on 16 vCPUs (Intel Xeon).", "optB88-vdW single point on a slab in our DFT code, with a search for lower electronic states, 2 runs (158 to 197 atoms): 88 to 124 s each on 16 vCPUs (AMD EPYC, Intel Xeon).", "RPBE single point on a slab in our DFT code, with a search for lower electronic states, 2 runs (158 to 197 atoms): 87 to 123 s each on 16 vCPUs (AMD EPYC, Intel Xeon).", "rev-vdW-DF2 force constants of an adsorbate by finite differences in our DFT code, 7 runs (197 atoms): 1,132 to 3,727 s each on 16 vCPUs (AMD EPYC, Intel Xeon)."]}